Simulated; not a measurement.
{"material": "amorphous SiO₂/largely crystalline HfO₂ with an oxide layer of 75% La and 25% Sm", "family": "dipole layers between amorphous silica and largely crystalline hafnia", "design": {"dopant": "La", "codopant": "Sm", "share": 25}, "added_cations_1e14_per_cm2": {"La": 5.44, "Sm": 1.81}, "method": "Learned potentials made this structure. NEP89 quenched the two films, and PET-MAD relaxed them, and then, with every mass set to 25 u, melted the middle of the stack at 5000 K, held it at 3200 K for 4.5 ps, cooled it to 1400 K in 9 ps and then to 100 K, and relaxed it. r²SCAN in our DFT code at 500 eV (PAW, Γ point, dipole correction) then relaxed it for up to 12 steps, towards 0.12 eV/Å. Atoms tagged 0 stayed where the potentials put them, and those tagged 2 moved as one body. The undoped stacks' and crystalline oxides' values were calculated beforehand in our DFT code, with the same PAW files. A threshold shift is the vacuum step of a blank, which is the same stack with a layer of HfO₂, less this stack's. The learned potential is poor for open 4f shells, so it melted Y in place of Sm, and only the DFT relaxation tells the two apart. There Sm is trivalent, with its 4f electrons held in the core, so their levels are left out of the gap.", "check_against_measurements": "This method missed its check: for six elements, differences between mean shifts were 0.32 V off, where 0.25 was allowed and predicting no change gives 0.44. That supports a large change's direction, and not its size. The other quantities are unchecked. No measured shift was compared for Sm.", "limits": "There is no silicon channel, gate metal or fixed charge, and the layer was put at the interface by hand. The potentials have no explicit long-range electrostatics. PET-MAD's energies favour large dipoles more than r²SCAN's do, so it probably exaggerates differences between layers. The slab's free faces can set its gap. The melt's height is fixed by an assumed volume for each oxide, which the added thickness mostly repeats.", "note": "This is one small glass. Its step scatters from glass to glass by 0.6 to 1.2 V, depending on the layer, so only the mean of many is a prediction. A state's shares are as our DFT code divides it among the atoms, and another division would give other shares.", "caution": "Some of these results are doubtful; see the notes after them.", "zero_of_the_shifts": "The blank only adds HfO₂ to HfO₂, which should shift nothing, yet its vacuum step lies 0.26 ± 0.05 V from that of the stack with no layer, for an unknown cause. So the zero of these shifts is unsure by about that much, and those from the blank were mostly more negative than the measured ones.", "threshold_shift_of_all_cells_V": {"mean": -0.629, "standard_error": 0.072, "cells": 127, "mean_from_the_stack_with_no_layer": -0.373}, "r2SCAN": {"vacuum_step_hafnia_less_silica_eV": -0.858, "slab_gap_eV": 4.161, "highest_filled_state_shares": {"O": 0.88, "Si": 0.0, "Hf": 0.02, "Sm": 0.01, "La": 0.09}, "lowest_empty_state_shares": {"O": 0.39, "Si": 0.0, "Hf": 0.61, "Sm": 0.0, "La": 0.0}, "threshold_shift_V": -0.73, "largest_force_left_eV_per_angstrom": 0.118, "dopants": {"La": {"effective_coordination_number": 4.28, "oxygen_bond_angstrom": 2.369, "share_of_its_oxygens_on_Si": 0.3, "share_of_its_oxygens_on_Hf": 0.5}, "Sm": {"effective_coordination_number": 5.29, "oxygen_bond_angstrom": 2.333, "share_of_its_oxygens_on_Si": 0.18, "share_of_its_oxygens_on_Hf": 0.64}}, "Si_O_Si_bridges": 46, "oxygens_on_one_Si": 5, "O_O_bonds": 0}, "structure_from_the_learned_potentials": {"cell_angstrom": [10.5, 10.5, 29.0], "elements": "O Si O O Si O O O O O O O Si Si O O Si Si O O Si O O O O O O Si Si O Si Si O Si Si Si O Si O O O Si Si O O O O O Si Si O O Si Si O O O O O O Si O O O O Si O O O O Si O O O O Hf O O Hf O O O O O O O Hf O O O O O O Hf O O O O Hf O O O Hf Hf O O Hf Hf O O O O O O O O Hf O Hf O Hf Hf O Hf O Hf O Hf O Hf Hf O Hf O O Hf O Hf Hf O O Hf O Hf O Sm La La O O O La O Sm O La La O O La O O O O", "tags": "11101010001001110000010010011111101100010101111100010010000101001011001012222211221111222121212211221211112221111112122212222121211121212221121111111111111111111111", "positions_angstrom": [[2.195, 5.694, 9.76], [1.79, 6.814, 10.875], [10.424, 1.618, 10.622], [10.174, 3.996, 5.017], [6.311, 1.741, 11.521], [6.128, 1.006, 5.495], [5.745, 1.694, 9.993], [4.032, 7.667, 8.118], [0.287, 7.834, 7.333], [8.171, 8.088, 7.682], [3.716, 9.597, 12.764], [9.475, 1.37, 5.408], [5.433, 10.312, 6.389], [3.035, 4.358, 9.35], [9.832, 8.486, 9.67], [8.97, 9.992, 11.315], [9.619, 8.668, 8.082], [2.504, 10.096, 6.65], [2.319, 4.42, 5.395], [2.261, 8.677, 5.848], [0.765, 8.012, 5.788], [6.811, 6.992, 9.719], [1.303, 0.606, 6.278], [10.314, 9.224, 5.177], [8.35, 7.372, 11.798], [5.412, 8.695, 6.071], [7.575, 3.194, 5.319], [2.953, 5.843, 13.549], [4.902, 9.517, 11.705], [4.396, 4.412, 10.282], [6.823, 7.062, 11.326], [8.898, 0.953, 10.662], [10.111, 4.08, 9.603], [4.936, 7.294, 6.814], [5.022, 4.471, 11.79], [0.529, 3.202, 10.604], [6.409, 2.52, 7.621], [6.594, 1.3, 8.682], [6.242, 6.45, 7.261], [2.05, 3.136, 9.889], [8.523, 5.543, 8.241], [9.68, 8.357, 11.366], [10.264, 0.127, 6.062], [8.109, 1.032, 9.226], [6.685, 7.708, 19.907], [5.856, 8.213, 11.933], [6.218, 5.632, 11.916], [5.834, 0.319, 12.152], [9.132, 2.937, 5.725], [0.816, 5.0, 5.649], [6.099, 10.469, 7.872], [2.245, 8.217, 10.176], [6.217, 2.586, 5.996], [9.75, 4.507, 8.114], [0.234, 6.884, 11.295], [9.269, 3.171, 7.329], [0.504, 5.069, 7.247], [4.152, 6.164, 5.937], [0.719, 6.55, 5.085], [4.44, 9.508, 10.132], [3.755, 4.588, 6.168], [2.707, 6.747, 12.212], [2.544, 9.824, 8.243], [3.454, 4.271, 7.732], [0.004, 8.852, 12.788], [7.463, 6.754, 8.254], [5.696, 3.052, 12.209], [7.924, 1.874, 11.623], [3.888, 0.28, 6.248], [4.923, 3.544, 5.669], [3.366, 8.761, 9.144], [9.679, 10.195, 7.524], [1.132, 2.036, 18.718], [2.787, 2.454, 21.963], [0.061, 2.445, 22.158], [4.191, 7.695, 22.453], [2.819, 0.697, 23.914], [8.071, 0.697, 23.915], [0.028, 4.212, 18.528], [6.334, 9.614, 18.251], [0.055, 5.942, 22.162], [8.065, 4.196, 23.929], [3.976, 4.259, 20.284], [3.847, 5.923, 18.096], [7.437, 0.456, 15.373], [0.516, 7.794, 16.601], [9.438, 4.192, 22.454], [2.815, 4.194, 23.924], [0.38, 0.69, 23.973], [1.423, 4.231, 20.031], [2.779, 5.94, 21.966], [9.18, 7.71, 20.292], [8.028, 5.94, 21.968], [7.83, 5.941, 19.773], [8.038, 2.456, 21.968], [0.062, 9.44, 22.154], [9.148, 0.723, 20.216], [1.024, 9.729, 18.871], [1.529, 2.445, 23.546], [8.068, 7.693, 23.919], [9.041, 9.34, 18.182], [5.627, 7.7, 23.983], [5.305, 7.76, 18.342], [10.184, 0.639, 18.336], [8.289, 4.179, 14.881], [9.246, 5.906, 18.339], [4.191, 4.196, 22.453], [6.78, 2.448, 23.55], [5.308, 9.444, 22.162], [0.058, 0.646, 16.419], [9.179, 4.129, 20.283], [1.814, 0.979, 14.198], [9.024, 2.552, 18.1], [4.455, 0.76, 16.515], [1.458, 7.634, 20.123], [0.377, 7.693, 23.978], [5.292, 4.205, 18.311], [5.631, 0.696, 23.976], [9.443, 7.691, 22.45], [5.624, 4.196, 23.982], [7.717, 9.487, 19.811], [4.197, 0.698, 22.45], [2.816, 7.693, 23.921], [6.775, 5.945, 23.554], [5.312, 2.449, 22.16], [7.752, 2.428, 19.826], [5.304, 5.948, 22.167], [2.672, 9.258, 19.889], [2.786, 9.443, 21.965], [2.654, 5.947, 19.84], [10.496, 7.736, 18.632], [3.744, 6.435, 14.824], [1.528, 9.44, 23.546], [3.998, 7.612, 20.269], [8.038, 9.443, 21.966], [2.671, 2.632, 19.884], [0.374, 4.192, 23.98], [9.448, 0.692, 22.448], [6.778, 9.445, 23.548], [3.656, 0.712, 20.171], [1.206, 6.007, 18.378], [1.524, 5.94, 23.55], [1.041, 4.016, 16.74], [5.054, 0.687, 18.479], [1.491, 5.476, 14.205], [7.584, 2.529, 16.164], [1.591, 0.045, 12.378], [9.728, 5.326, 13.483], [8.488, 7.167, 14.78], [3.835, 9.292, 18.3], [5.622, 7.934, 16.346], [2.096, 1.892, 16.222], [3.895, 4.637, 12.934], [2.015, 6.076, 16.34], [5.825, 3.983, 16.39], [5.486, 9.888, 15.129], [9.531, 9.092, 15.284], [6.474, 5.982, 18.085], [3.809, 2.653, 18.246], [6.577, 5.975, 15.48], [6.568, 0.721, 20.145], [6.662, 4.191, 19.864], [0.425, 3.786, 12.069], [6.408, 2.267, 18.185]]}, "structure_after_r2SCAN": {"cell_angstrom": [10.5, 10.5, 29.0], "elements": "O Si O O Si O O O O O O O Si Si O O Si Si O O Si O O O O O O Si Si O Si Si O Si Si Si O Si O O O Si Si O O O O O Si Si O O Si Si O O O O O O Si O O O O Si O O O O Si O O O O Hf O O Hf O O O O O O O Hf O O O O O O Hf O O O O Hf O O O Hf Hf O O Hf Hf O O O O O O O O Hf O Hf O Hf Hf O Hf O Hf O Hf O Hf Hf O Hf O O Hf O Hf Hf O O Hf O Hf O Sm La La O O O La O Sm O La La O O La O O O O", "tags": "11101010001001110000010010011111101100010101111100010010000101001011001012222211221111222121212211221211112221111112122212222121211121212221121111111111111111111111", "positions_angstrom": [[2.151, 5.642, 9.657], [1.788, 6.78, 10.755], [10.415, 1.525, 10.537], [10.174, 3.996, 5.017], [6.323, 1.683, 11.497], [6.128, 1.006, 5.495], [5.73, 1.658, 9.984], [4.032, 7.667, 8.118], [0.287, 7.834, 7.333], [8.171, 8.088, 7.682], [3.752, 9.468, 12.712], [9.475, 1.37, 5.408], [5.433, 10.312, 6.389], [3.021, 4.312, 9.319], [9.9, 8.469, 9.64], [8.82, 9.902, 11.199], [9.619, 8.668, 8.082], [2.504, 10.096, 6.65], [2.319, 4.42, 5.395], [2.261, 8.677, 5.848], [0.765, 8.012, 5.788], [6.767, 6.981, 9.688], [1.303, 0.606, 6.278], [10.314, 9.224, 5.177], [8.384, 7.289, 11.688], [5.412, 8.695, 6.071], [7.575, 3.194, 5.319], [3.037, 5.856, 13.315], [4.934, 9.437, 11.656], [4.403, 4.355, 10.216], [6.843, 7.004, 11.287], [8.879, 0.887, 10.613], [10.106, 4.042, 9.594], [4.936, 7.294, 6.814], [5.041, 4.402, 11.712], [0.533, 3.114, 10.546], [6.409, 2.52, 7.621], [6.594, 1.3, 8.682], [6.242, 6.45, 7.261], [2.046, 3.067, 9.817], [8.523, 5.543, 8.241], [9.673, 8.333, 11.296], [10.264, 0.127, 6.062], [8.115, 1.053, 9.177], [6.686, 7.722, 19.54], [5.912, 8.167, 11.914], [6.224, 5.577, 11.859], [5.821, 0.263, 12.106], [9.132, 2.937, 5.725], [0.816, 5.0, 5.649], [6.099, 10.469, 7.872], [2.185, 8.209, 10.081], [6.217, 2.586, 5.996], [9.75, 4.507, 8.114], [0.264, 6.845, 11.258], [9.269, 3.171, 7.329], [0.504, 5.069, 7.247], [4.152, 6.164, 5.937], [0.719, 6.55, 5.085], [4.44, 9.464, 10.104], [3.755, 4.588, 6.168], [2.872, 6.713, 11.952], [2.544, 9.824, 8.243], [3.454, 4.271, 7.732], [0.014, 8.914, 12.625], [7.463, 6.754, 8.254], [5.72, 3.002, 12.174], [7.933, 1.812, 11.594], [3.888, 0.28, 6.248], [4.923, 3.544, 5.669], [3.354, 8.745, 9.12], [9.679, 10.195, 7.524], [1.113, 2.048, 18.349], [2.786, 2.468, 21.571], [0.06, 2.459, 21.765], [4.19, 7.709, 22.061], [2.818, 0.711, 23.522], [8.07, 0.711, 23.522], [-0.003, 4.244, 18.17], [6.307, 9.626, 17.899], [0.054, 5.956, 21.77], [8.064, 4.21, 23.536], [3.969, 4.271, 19.9], [3.82, 5.956, 17.753], [7.444, 0.275, 14.978], [0.502, 7.876, 16.302], [9.437, 4.206, 22.061], [2.814, 4.208, 23.531], [0.379, 0.704, 23.58], [1.417, 4.239, 19.659], [2.777, 5.954, 21.574], [9.165, 7.738, 19.911], [8.027, 5.954, 21.575], [7.81, 5.948, 19.386], [8.037, 2.47, 21.575], [0.06, 9.454, 21.762], [9.146, 0.734, 19.831], [0.996, 9.766, 18.528], [1.528, 2.459, 23.153], [8.067, 7.707, 23.526], [9.015, 9.381, 17.786], [5.625, 7.714, 23.591], [5.295, 7.752, 18.011], [10.173, 0.674, 17.948], [8.238, 4.149, 14.554], [9.205, 5.916, 17.952], [4.19, 4.21, 22.06], [6.779, 2.462, 23.158], [5.306, 9.458, 21.769], [0.035, 0.692, 16.026], [9.178, 4.141, 19.901], [2.089, 1.084, 13.858], [8.999, 2.551, 17.731], [4.513, 0.842, 16.18], [1.461, 7.675, 19.768], [0.375, 7.707, 23.586], [5.272, 4.21, 17.969], [5.63, 0.71, 23.583], [9.442, 7.705, 22.058], [5.623, 4.21, 23.589], [7.711, 9.507, 19.43], [4.196, 0.712, 22.057], [2.815, 7.707, 23.528], [6.774, 5.959, 23.161], [5.311, 2.463, 21.768], [7.748, 2.443, 19.459], [5.303, 5.962, 21.774], [2.666, 9.285, 19.494], [2.784, 9.457, 21.572], [2.63, 5.965, 19.482], [10.487, 7.789, 18.296], [3.872, 6.522, 14.506], [1.526, 9.454, 23.153], [3.994, 7.637, 19.888], [8.036, 9.457, 21.573], [2.649, 2.648, 19.502], [0.372, 4.206, 23.587], [9.447, 0.706, 22.055], [6.777, 9.459, 23.155], [3.651, 0.724, 19.784], [1.136, 6.034, 18.089], [1.523, 5.954, 23.157], [1.018, 4.073, 16.396], [5.055, 0.7, 18.136], [1.569, 5.535, 13.924], [7.514, 2.429, 15.776], [1.684, 0.021, 12.169], [9.757, 5.288, 13.334], [8.474, 7.09, 14.49], [3.802, 9.283, 17.881], [5.645, 7.9, 16.037], [2.119, 1.989, 15.882], [3.894, 4.547, 12.823], [2.056, 6.21, 16.056], [5.733, 3.98, 16.033], [5.36, 9.81, 14.844], [9.346, 9.132, 15.04], [6.433, 5.969, 17.749], [3.762, 2.69, 17.863], [6.509, 5.95, 15.1], [6.563, 0.734, 19.788], [6.659, 4.198, 19.519], [0.465, 3.648, 12.021], [6.367, 2.298, 17.866]]}, "notes_on_the_results": {"known_limit": "Where our DFT code holds a lanthanide's 4f shell in the core, it uses pslibrary's PAW files with an added f projector. That projector was set by agreement with VASP, so a repeat in VASP isn't wholly independent. "}, "run_times": ["melt and quench of 2 cells with the learned potential PET-MAD, 64 runs (164 atoms): 2,258 to 6,462 s each on 4 vCPUs (AMD EPYC, Intel Xeon).", "r²SCAN relaxation in our DFT code, 128 runs (164 atoms): 135 to 974 s each on 16 vCPUs (AMD EPYC, Intel Xeon).", "HSE06 single point in our DFT code, 4 runs (164 atoms): 419 to 680 s each on 16 vCPUs (AMD EPYC, Intel Xeon)."]}